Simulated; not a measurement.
{"formula": "CsF", "space_group": "Fm-3m", "property": "relaxed structure and ground state", "method": {"name": "B3LYP", "program": "dft", "in_general": "The crystal is relaxed with density functional theory in a plane-wave PAW code, using B3LYP, a hybrid functional that was fitted to molecules, with a fifth of exact exchange, with spin. DFT starts from a learned potential's guess (PET-MAD or PET-OMat) where that lies near the starting structure, and from the starting structure too where the guess goes far. A few collinear magnetic orders are tried wherever a moment survives, and the relaxation keeps the starting symmetry unless such an order lowers it. All this is at 0 K, for perfectly ordered crystals, without zero-point energy, spin–orbit coupling, a Hubbard U or long-range dispersion forces. Here r²SCAN relaxes each crystal first and searches its magnetic orders. B3LYP then relaxes it again on a coarser k-mesh, and its energy is corrected to the usual mesh by the change that r²SCAN shows between the two. In HSE06, where we tested it, that leaves an error of about 2 meV per atom in an insulator, and up to 20 in a metal. Where both functionals give a crystal no moments and a gap of over 0.15 eV, and r²SCAN shows that the coarser mesh displaces its structure, that is corrected in the same way."}, "structure": {"cell": {"a": 6.142}, "sites": [["Cs", "4a", 0, 0, 0], ["F", "4b", 0.5, 0.5, 0.5]], "relaxed_in": "B3LYP", "starting_structure": "a measured one from the Crystallography Open Database", "before_relaxation": {"space_group": "Fm-3m", "cell": {"a": 6.008}, "sites": [["Cs", "4a", 0, 0, 0], ["F", "4b", 0.5, 0.5, 0.5]]}}, "values": {"volume_Å3_per_atom": 28.97, "density_g_per_cm3": 4.35, "formation_energy_eV_per_atom": -2.82, "band_gap_eV": 7.32, "least_direct_gap_eV": 7.64, "magnetic_order": "none"}, "measured": ["Measured at an unlisted temperature: a = 6.008 Å (Wyckoff, Crystal Structures, volume 1, 1963; COD 9008621). The relaxed volume is 6.8% larger."], "notes_on_the_results": {"notes": ["Relaxed CsF: space group Fm-3m, 2 atoms in the primitive cell, 28.97 Å³ per atom, 4.35 g/cm³", "Neighbours: Cs has 6 F at 3.07 Å [CsF₆ octahedron]. F has 6 Cs at 3.07 Å.", "Formation energy: −2.820 eV per atom, from bcc Cs (space group Im-3m) and F₂ molecules.", "Magnetism: no moments.", "r²SCAN had relaxed the crystal to 27.16 Å³ per atom.", "Band gap (B3LYP): 7.32 eV, indirect, from X to Γ. The least direct gap is 7.64 eV, at Γ. On this structure r²SCAN's gap is 5.89 eV, and its least direct gap is 6.17 eV."]}, "run_times": {"this_calculation": ["r²SCAN single point, 4 runs (2 atoms): from 1 s (4×4×4 k-mesh) to 7 s (9×9×9 k-mesh) on 4 vCPUs (Intel Xeon), summing to 13 s.", "r²SCAN relaxation (2 atoms, 6×6×6 k-mesh, 2 steps): 10 s on 4 vCPUs (Intel Xeon).", "B3LYP relaxation (2 atoms, 4×4×4 k-mesh, 4 steps): 27 s on 16 vCPUs (Intel Xeon).", "r²SCAN single point with band energies, 2 runs (2 atoms, 6×6×6 k-mesh): 1 s (bands at 46 k-points) and 2 s (bands at 6 k-points) on 4 vCPUs.", "B3LYP single point with band energies (2 atoms, 5×5×5 k-mesh, bands at 1 k-point): 4 s on 16 vCPUs (Intel Xeon).", "Together these used 10 vCPU-minutes."]}}